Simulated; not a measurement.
{"series": "A free film of monoclinic (P2₁/c) ZrO2 with (011) faces, 8 layers of cations thick, bare", "what_changes": "the strain", "about": "These values are gathered from the members' own records, and the series may have further members that aren't given here. A pair of members is compared in the methods that have both. The methods disagree on it if two put it in opposite orders, each by more than any stated margin, and it's otherwise too close to tell if one is within that margin. Signs are counted likewise. A percentage is null where the mean size is within the margin. Agreement between methods doesn't show that they're right.", "quantities": [{"quantity": "the mean surface energy of its two faces, in J/m²", "methods_and_checks": ["Single points, in VASP unless another code is named, on r²SCAN+rVV10 structures that the learned potential PET-MAD searched, at 0 K with static nuclei. One-shot HSE06 is HSE06's energy and levels on r²SCAN+rVV10's orbitals, without self-consistency. r²SCAN+rVV10's bare surface energies, as means over Wulff shapes, against 17 measured on oxides, nearly all by calorimetry on powders: 28% off on average (our mark is 25%), and 7 are too large in size; the changes between them are 79% off (mark 50%), and 37 of 49 go the right way. This missed our marks. The measurements disagree too: monoclinic ZrO2 has 3.45 J/m² by its heat of solution (Radha et al., 2009), and 1.93 by that of adsorbing water (Drazin and Castro, 2015). r²SCAN+rVV10's shifts of the outer atoms, against 18 from diffraction on TiO2, Al2O3, MgO and ZnO: 64% off on average (our mark is 40%), and 12 are too large in size; 16 of 18 have the right sign. This missed our marks. A search with twice the effort, from another seed, found a lower form, by over 0.02 J/m², in 0 of 40 bare films that keep their phase. The largest gain was 0.00 J/m², or 0% of their mean surface energy. The records give the forms so found, but a film with no such start may have missed as much."], "members": [{"member": "at -3% biaxial strain", "r²SCAN+rVV10": 1.774, "r²SCAN": 1.537, "PBEsol": 1.461, "LDA": 1.734, "one-shot HSE06": 1.449, "HSE06": 1.448}, {"member": "at -1.5% biaxial strain", "r²SCAN+rVV10": 1.817, "r²SCAN": 1.591, "PBEsol": 1.508, "LDA": 1.764, "one-shot HSE06": 1.502, "HSE06": 1.502}, {"member": "at its crystal's own lattice", "r²SCAN+rVV10": 1.802, "r²SCAN": 1.589, "PBEsol": 1.49, "LDA": 1.689, "one-shot HSE06": 1.486, "HSE06": 1.486}, {"member": "at +1.5% biaxial strain", "r²SCAN+rVV10": 1.742, "r²SCAN": 1.532, "PBEsol": 1.431, "LDA": 1.617, "one-shot HSE06": 1.418, "HSE06": 1.419, "PBEsol in Quantum ESPRESSO": 1.443}, {"member": "at +3% biaxial strain", "r²SCAN+rVV10": 1.669, "r²SCAN": 1.465, "PBEsol": 1.366, "LDA": 1.546, "one-shot HSE06": 1.349, "HSE06": 1.35}, {"member": "with its lattice free", "r²SCAN+rVV10": 1.778, "r²SCAN": 1.57, "PBEsol": 1.469, "LDA": 1.665, "one-shot HSE06": 1.468, "HSE06": 1.468}], "agreement": {"margin": 0.02, "all methods": {"on_each_member's_sign": {"agree": 6, "disagree": 0}, "on_each_pair's_order": {"agree": 10, "disagree": 2, "too_close_to_tell": 3}}, "r²SCAN against r²SCAN+rVV10": {"on_each_member's_sign": {"agree": 6, "disagree": 0}, "on_each_pair's_order": {"agree": 11, "disagree": 0, "too_close_to_tell": 4}, "mean_difference": -0.216, "mean_absolute_difference_as_percent_of_the_mean_size": 12.3, "mean_absolute_difference_in_changes_between_members_as_percent_of_their_mean_size": 24.0}, "PBEsol against r²SCAN+rVV10": {"on_each_member's_sign": {"agree": 6, "disagree": 0}, "on_each_pair's_order": {"agree": 13, "disagree": 0, "too_close_to_tell": 2}, "mean_difference": -0.309, "mean_absolute_difference_as_percent_of_the_mean_size": 17.5, "mean_absolute_difference_in_changes_between_members_as_percent_of_their_mean_size": 6.6}, "LDA against r²SCAN+rVV10": {"on_each_member's_sign": {"agree": 6, "disagree": 0}, "on_each_pair's_order": {"agree": 12, "disagree": 1, "too_close_to_tell": 2}, "mean_difference": -0.0945, "mean_absolute_difference_as_percent_of_the_mean_size": 5.4, "mean_absolute_difference_in_changes_between_members_as_percent_of_their_mean_size": 68.7}, "one-shot HSE06 against r²SCAN+rVV10": {"on_each_member's_sign": {"agree": 6, "disagree": 0}, "on_each_pair's_order": {"agree": 12, "disagree": 0, "too_close_to_tell": 3}, "mean_difference": -0.318, "mean_absolute_difference_as_percent_of_the_mean_size": 18.0, "mean_absolute_difference_in_changes_between_members_as_percent_of_their_mean_size": 11.5}, "HSE06 against r²SCAN+rVV10": {"on_each_member's_sign": {"agree": 6, "disagree": 0}, "on_each_pair's_order": {"agree": 12, "disagree": 0, "too_close_to_tell": 3}, "mean_difference": -0.318, "mean_absolute_difference_as_percent_of_the_mean_size": 18.0, "mean_absolute_difference_in_changes_between_members_as_percent_of_their_mean_size": 11.6}}}, {"quantity": "the film's energy over the compound's usual crystal, in meV per cation", "methods_and_checks": ["Single points, in VASP unless another code is named, on r²SCAN+rVV10 structures that the learned potential PET-MAD searched, at 0 K with static nuclei. One-shot HSE06 is HSE06's energy and levels on r²SCAN+rVV10's orbitals, without self-consistency. r²SCAN+rVV10's bare surface energies, as means over Wulff shapes, against 17 measured on oxides, nearly all by calorimetry on powders: 28% off on average (our mark is 25%), and 7 are too large in size; the changes between them are 79% off (mark 50%), and 37 of 49 go the right way. This missed our marks. The measurements disagree too: monoclinic ZrO2 has 3.45 J/m² by its heat of solution (Radha et al., 2009), and 1.93 by that of adsorbing water (Drazin and Castro, 2015). r²SCAN+rVV10's shifts of the outer atoms, against 18 from diffraction on TiO2, Al2O3, MgO and ZnO: 64% off on average (our mark is 40%), and 12 are too large in size; 16 of 18 have the right sign. This missed our marks. A search with twice the effort, from another seed, found a lower form, by over 0.02 J/m², in 0 of 40 bare films that keep their phase. The largest gain was 0.00 J/m², or 0% of their mean surface energy. The records give the forms so found, but a film with no such start may have missed as much."], "members": [{"member": "at -3% biaxial strain", "r²SCAN+rVV10": 556.8, "r²SCAN": 505.1, "PBEsol": 460.9, "LDA": 507.5, "one-shot HSE06": 472.9, "HSE06": 473.3}, {"member": "at -1.5% biaxial strain", "r²SCAN+rVV10": 537.0, "r²SCAN": 479.2, "PBEsol": 444.8, "LDA": 503.4, "one-shot HSE06": 450.0, "HSE06": 450.3}, {"member": "at its crystal's own lattice", "r²SCAN+rVV10": 533.2, "r²SCAN": 470.3, "PBEsol": 441.0, "LDA": 499.9, "one-shot HSE06": 439.8, "HSE06": 439.8}, {"member": "at +1.5% biaxial strain", "r²SCAN+rVV10": 544.9, "r²SCAN": 474.5, "PBEsol": 452.9, "LDA": 524.6, "one-shot HSE06": 443.8, "HSE06": 443.7}, {"member": "at +3% biaxial strain", "r²SCAN+rVV10": 579.4, "r²SCAN": 503.3, "PBEsol": 488.9, "LDA": 576.1, "one-shot HSE06": 477.2, "HSE06": 477.0}, {"member": "with its lattice free", "r²SCAN+rVV10": 526.1, "r²SCAN": 464.6, "PBEsol": 434.8, "LDA": 492.7, "one-shot HSE06": 434.4, "HSE06": 434.3}], "agreement": {"margin": 3.0, "all methods": {"on_each_member's_sign": {"agree": 6, "disagree": 0}, "on_each_pair's_order": {"agree": 12, "disagree": 2, "too_close_to_tell": 1}}, "r²SCAN against r²SCAN+rVV10": {"on_each_member's_sign": {"agree": 6, "disagree": 0}, "on_each_pair's_order": {"agree": 13, "disagree": 1, "too_close_to_tell": 1}, "mean_difference": -63.4, "mean_absolute_difference_as_percent_of_the_mean_size": 11.6, "mean_absolute_difference_in_changes_between_members_as_percent_of_their_mean_size": 46.7}, "PBEsol against r²SCAN+rVV10": {"on_each_member's_sign": {"agree": 6, "disagree": 0}, "on_each_pair's_order": {"agree": 15, "disagree": 0}, "mean_difference": -92.4, "mean_absolute_difference_as_percent_of_the_mean_size": 16.9, "mean_absolute_difference_in_changes_between_members_as_percent_of_their_mean_size": 8.7}, "LDA against r²SCAN+rVV10": {"on_each_member's_sign": {"agree": 6, "disagree": 0}, "on_each_pair's_order": {"agree": 14, "disagree": 1}, "mean_difference": -28.9, "mean_absolute_difference_as_percent_of_the_mean_size": 5.3, "mean_absolute_difference_in_changes_between_members_as_percent_of_their_mean_size": 78.2}, "one-shot HSE06 against r²SCAN+rVV10": {"on_each_member's_sign": {"agree": 6, "disagree": 0}, "on_each_pair's_order": {"agree": 14, "disagree": 1}, "mean_difference": -93.2, "mean_absolute_difference_as_percent_of_the_mean_size": 17.1, "mean_absolute_difference_in_changes_between_members_as_percent_of_their_mean_size": 39.3}, "HSE06 against r²SCAN+rVV10": {"on_each_member's_sign": {"agree": 6, "disagree": 0}, "on_each_pair's_order": {"agree": 14, "disagree": 1}, "mean_difference": -93.2, "mean_absolute_difference_as_percent_of_the_mean_size": 17.1, "mean_absolute_difference_in_changes_between_members_as_percent_of_their_mean_size": 40.4}}}, {"quantity": "the film's gap, in eV", "methods_and_checks": ["Single points, in VASP unless another code is named, on r²SCAN+rVV10 structures that the learned potential PET-MAD searched, at 0 K with static nuclei. One-shot HSE06 is HSE06's energy and levels on r²SCAN+rVV10's orbitals, without self-consistency. The crystals' ionisation energies in HSE06, one-shot or self-consistent, against 9 from photoemission on oxides and GaN: 7% off on average (our mark is 10%), and 3 are too large in size; the changes between them are 71% off (mark 50%), and 24 of 27 go the right way. This missed our marks. A search with twice the effort, from another seed, found a lower form, by over 0.02 J/m², in 0 of 40 bare films that keep their phase. The largest gain was 0.00 J/m², or 0% of their mean surface energy. The records give the forms so found, but a film with no such start may have missed as much. One-shot gaps are wider than self-consistent ones by 10% in TiO2, 32% in CeO2, and within 5% of them in our other compounds that had both."], "members": [{"member": "at -3% biaxial strain", "r²SCAN+rVV10": 4.26, "one-shot HSE06": 5.47, "HSE06": 5.37}, {"member": "at -1.5% biaxial strain", "r²SCAN+rVV10": 4.21, "one-shot HSE06": 5.41, "HSE06": 5.32}, {"member": "at its crystal's own lattice", "r²SCAN+rVV10": 4.19, "one-shot HSE06": 5.38, "HSE06": 5.28}, {"member": "at +1.5% biaxial strain", "r²SCAN+rVV10": 4.07, "one-shot HSE06": 5.23, "HSE06": 5.11}, {"member": "at +3% biaxial strain", "r²SCAN+rVV10": 4.09, "one-shot HSE06": 5.26, "HSE06": 5.14}, {"member": "with its lattice free", "r²SCAN+rVV10": 4.28, "one-shot HSE06": 5.46, "HSE06": 5.37}], "agreement": {"margin": 0.05, "all methods": {"on_each_member's_sign": {"agree": 6, "disagree": 0}, "on_each_pair's_order": {"agree": 10, "disagree": 0, "too_close_to_tell": 5}}, "one-shot HSE06 against r²SCAN+rVV10": {"on_each_member's_sign": {"agree": 6, "disagree": 0}, "on_each_pair's_order": {"agree": 10, "disagree": 0, "too_close_to_tell": 5}, "mean_difference": 1.18, "mean_absolute_difference_as_percent_of_the_mean_size": 28.3, "mean_absolute_difference_in_changes_between_members_as_percent_of_their_mean_size": 22.2}, "HSE06 against r²SCAN+rVV10": {"on_each_member's_sign": {"agree": 6, "disagree": 0}, "on_each_pair's_order": {"agree": 10, "disagree": 0, "too_close_to_tell": 5}, "mean_difference": 1.08, "mean_absolute_difference_as_percent_of_the_mean_size": 25.9, "mean_absolute_difference_in_changes_between_members_as_percent_of_their_mean_size": 33.5}}}, {"quantity": "the crystal's ionisation energy through the film's faces, as their mean, in eV", "methods_and_checks": ["Single points, in VASP unless another code is named, on r²SCAN+rVV10 structures that the learned potential PET-MAD searched, at 0 K with static nuclei. One-shot HSE06 is HSE06's energy and levels on r²SCAN+rVV10's orbitals, without self-consistency. The crystals' ionisation energies in HSE06, one-shot or self-consistent, against 9 from photoemission on oxides and GaN: 7% off on average (our mark is 10%), and 3 are too large in size; the changes between them are 71% off (mark 50%), and 24 of 27 go the right way. This missed our marks. A search with twice the effort, from another seed, found a lower form, by over 0.02 J/m², in 0 of 40 bare films that keep their phase. The largest gain was 0.00 J/m², or 0% of their mean surface energy. The records give the forms so found, but a film with no such start may have missed as much. One-shot gaps are wider than self-consistent ones by 10% in TiO2, 32% in CeO2, and within 5% of them in our other compounds that had both."], "members": [{"member": "at -3% biaxial strain", "r²SCAN+rVV10": 7.5, "one-shot HSE06": 8.25, "HSE06": 8.24}, {"member": "at -1.5% biaxial strain", "r²SCAN+rVV10": 7.27, "one-shot HSE06": 8.01, "HSE06": 7.97}, {"member": "at its crystal's own lattice", "r²SCAN+rVV10": 6.29, "one-shot HSE06": 7.02, "HSE06": 6.94}, {"member": "at +1.5% biaxial strain", "r²SCAN+rVV10": 6.17, "one-shot HSE06": 6.89, "HSE06": 6.81}, {"member": "at +3% biaxial strain", "r²SCAN+rVV10": 6.2, "one-shot HSE06": 6.92, "HSE06": 6.85}, {"member": "with its lattice free", "r²SCAN+rVV10": 6.46, "one-shot HSE06": 7.18, "HSE06": 7.11}], "agreement": {"margin": 0.05, "all methods": {"on_each_member's_sign": {"agree": 6, "disagree": 0}, "on_each_pair's_order": {"agree": 14, "disagree": 0, "too_close_to_tell": 1}}, "one-shot HSE06 against r²SCAN+rVV10": {"on_each_member's_sign": {"agree": 6, "disagree": 0}, "on_each_pair's_order": {"agree": 14, "disagree": 0, "too_close_to_tell": 1}, "mean_difference": 0.73, "mean_absolute_difference_as_percent_of_the_mean_size": 11.0, "mean_absolute_difference_in_changes_between_members_as_percent_of_their_mean_size": 2.2}, "HSE06 against r²SCAN+rVV10": {"on_each_member's_sign": {"agree": 6, "disagree": 0}, "on_each_pair's_order": {"agree": 14, "disagree": 0, "too_close_to_tell": 1}, "mean_difference": 0.672, "mean_absolute_difference_as_percent_of_the_mean_size": 10.1, "mean_absolute_difference_in_changes_between_members_as_percent_of_their_mean_size": 6.5}}}, {"quantity": "the mean surface stress, in N/m", "methods_and_checks": ["Single points, in VASP unless another code is named, on r²SCAN+rVV10 structures that the learned potential PET-MAD searched, at 0 K with static nuclei. One-shot HSE06 is HSE06's energy and levels on r²SCAN+rVV10's orbitals, without self-consistency. It hasn't been checked against measurements. A search with twice the effort, from another seed, found a lower form, by over 0.02 J/m², in 0 of 40 bare films that keep their phase. The largest gain was 0.00 J/m², or 0% of their mean surface energy. The records give the forms so found, but a film with no such start may have missed as much."], "members": [{"member": "at -3% biaxial strain", "r²SCAN+rVV10": 3.52}, {"member": "at -1.5% biaxial strain", "r²SCAN+rVV10": 2.82}, {"member": "at its crystal's own lattice", "r²SCAN+rVV10": 0.34}, {"member": "at +1.5% biaxial strain", "r²SCAN+rVV10": -0.65}, {"member": "at +3% biaxial strain", "r²SCAN+rVV10": -0.92}]}]}